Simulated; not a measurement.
{"formula": "HoSeF", "space_group": "Pnma", "property": "effective masses", "method": {"name": "r²SCAN without spin–orbit coupling or phonons, as the bare bands' conductivity masses, averaged over each edge's carriers at 300 K", "program": "Our DFT code and BoltzTraP2 26.3.1", "known_error": "We have no test with 4f electrons in the core, and in our tests against HSE06 with spin–orbit coupling, r²SCAN's mean masses were 8% off for the electrons of 12 semiconductors and 13% off for the holes of nine, which were mostly too light."}, "notes": ["A carrier's mass is the harmonic mean over directions.", "The distance to the next band is the least at one k-point, among the states within 0.1 eV of the edge.", "Real 4f levels, which are left out, can lie within the gap, and then take the place of a band edge.", "The remaining notes are on the crystal's structure and ground state.", "Ho is calculated as trivalent, with its 4f electrons held in the core, so their moment and levels are left out. Its PAW file is pslibrary's, regenerated with an added f projector that was set by agreement with VASP.", "The gap in r²SCAN is usually too narrow, but the 4f levels that are left out, above all Pr's and Tb's, can really lie inside a wide gap, and make the real one narrower still."], "caution": "The crystal's structure or ground state is in some doubt; see the notes after the results.", "structure": {"cell": {"a": 9.931, "b": 4.043, "c": 18.713}, "sites": [["Ho", "4c", 0.0752, 0.25, 0.0808], ["Ho", "4c", 0.0913, 0.25, 0.4163], ["Ho", "4c", 0.2581, 0.25, 0.7382], ["Se", "4c", 0.3344, 0.25, 0.0143], ["Se", "4c", 0.3351, 0.25, 0.3396], ["Se", "4c", 0.4965, 0.25, 0.8213], ["F", "4c", 0.1864, 0.25, 0.195], ["F", "4c", 0.3514, 0.25, 0.6287], ["F", "4c", 0.507, 0.25, 0.5338]], "relaxed_in": "r²SCAN", "starting_structure": "a calculated one from the Materials Project"}, "values": {"electron_mass_mₑ": 0.73, "electron_masses_by_direction_mₑ": {"along b": 0.33, "along c": 1.8, "along a": 2.0}, "electron_density_of_states_mass_mₑ": 1.0, "effective_density_of_conduction_states_at_300_K_per_cm3": 2.6e+19, "conduction_bottom_at": "Γ", "distance_to_the_next_conduction_band_eV": 0.0, "hole_mass_mₑ": 0.57, "hole_masses_by_direction_mₑ": {"along b": 0.27, "along c": 1.2, "along a": 1.4}, "hole_density_of_states_mass_mₑ": 0.7, "effective_density_of_valence_states_at_300_K_per_cm3": 1.5e+19, "valence_top_at": "Γ", "distance_to_the_next_valence_band_eV": 0.0}, "ground_state": {"method": "r²SCAN", "program": "our DFT code", "energy_above_hull_meV_per_atom": 20, "magnetic_order_without_4f_moments": "none"}, "notes_on_the_results": {"notes": ["The remaining notes are on the crystal's structure and ground state.", "The crystal lies 20 meV per atom above another structure of this formula, one from the Materials Project in space group Pnma too but with its atoms arranged differently."]}, "run_times": {"this_property": ["Our DFT code, r²SCAN single point with band energies, 6 runs (36 atoms, 12 k-points): from 12 s (bands at 24 k-points) to 91 s (bands at 320 k-points) on 16 vCPUs, summing to 5.2 min.", "BoltzTraP2, band interpolation and Boltzmann transport (36 atoms, 8 bands, 319 irreducible k-points): 7 s on 4 vCPUs (AMD EPYC).", "Together these used 84 vCPU-minutes."]}}